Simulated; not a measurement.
{"formula": "EuZnAsF", "space_group": "P4/nmm", "property": "effective masses", "method": {"name": "r²SCAN without spin–orbit coupling or phonons, as the bare bands' conductivity masses, averaged over each edge's carriers at 300 K", "program": "The DFT code and BoltzTraP2 26.3.1", "known_error": "We have no test on magnets or on bands as narrow as its holes', whose masses depend strongly on the functional, and whose real carriers often hop as small polarons."}, "notes": ["A carrier's mass is the harmonic mean over directions.", "The distance to the next band is the least at one k-point, among the states within 0.1 eV of the edge.", "The masses are averaged over magnetic domains.", "Spin–orbit coupling on its heavy atoms can change the masses markedly.", "The moments are held in their order, which a real crystal may have lost at 300 K. Another order, even of nearly the same energy, can halve or double a heavy mass.", "Values are capped at 50 mₑ. A heavier mass is only rough, and the interpolation's noise can make it far too light.", "r²SCAN puts europium's filled 4f states too high, so the holes here may be theirs where a real crystal's aren't.", "The remaining notes are on the crystal's structure and ground state.", "r²SCAN can make the volume of a compound of divalent Eu 5% too small.", "r²SCAN puts europium's filled 4f states too high, so the real gap may be much wider than r²SCAN's.", "r²SCAN can choose the wrong magnetic order, or give one to a crystal that really has none."], "caution": "Some of these results are doubtful; see the notes after them.", "structure": {"origin_choice": 2, "cell": {"a": 4.072, "c": 8.969}, "sites": [["Eu", "2c", 0.25, 0.25, 0.3402], ["Zn", "2a", 0.75, 0.25, 0], ["As", "2c", 0.25, 0.25, 0.8275], ["F", "2b", 0.75, 0.25, 0.5]], "relaxed_in": "r²SCAN", "starting_structure": "a calculated one from the Open Quantum Materials Database"}, "values": {"electron_mass_mₑ": 0.55, "electron_masses_by_direction_mₑ": {"in the ab plane": 0.4, "along c": 2.6}, "electron_density_of_states_mass_mₑ": 0.74, "effective_density_of_conduction_states_at_300_K_per_cm3": 1.6e+19, "distance_to_the_next_conduction_band_of_its_spin_eV": 0.45, "hole_mass_mₑ": "over 50", "hole_masses_by_direction_mₑ": {"in the ab plane": "over 50", "along c": "over 50"}, "hole_density_of_states_mass_mₑ": 42, "effective_density_of_valence_states_at_300_K_per_cm3": 6.7e+21, "distance_to_the_next_valence_band_of_its_spin_eV": 0.0}, "ground_state": {"method": "r²SCAN", "program": "dft", "energy_above_hull_meV_per_atom": 0, "magnetic_order": "antiferromagnetic"}, "notes_on_the_results": {"notes": ["Holes: 67 mₑ in the ab plane and 190 along c, with a harmonic mean of 86. Their density-of-states mass, with all bands and valleys, is 41.6 mₑ. At the edge's own wavevector, the next band of its spin lies 0.05 eV lower. Among the states within 0.1 eV of the edge, that vertical distance falls to zero.", "HSE06 puts a band edge in another valley, so the masses may differ from these.", "The gap of these bands, 0.25 eV, is well under HSE06's, 1.34, so their edges may be other states than the real ones, or have other shapes.", "The magnetic cell is twice as large as the crystal's primitive cell. That folds the bands, so the next band can be the same one, brought from another wavevector.", "A check of the slopes at some points suggests that the interpolation makes the holes about 14% too heavy.", "The remaining notes are on the crystal's structure and ground state.", "Going by its formulas, the lowest mixture of competing phases holds more trivalent Eu than the crystal does. r²SCAN binds that ion too weakly, and so puts the crystal too low against that mixture."]}, "run_times": {"this_property": ["r²SCAN single point with band energies, 5 runs (16 atoms, 288 k-points, spin-polarised): from 33 s (bands at 48 k-points) to 77 s (bands at 320 k-points) on 16 vCPUs, summing to 4.3 min.", "BoltzTraP2, band interpolation and Boltzmann transport (16 atoms, 32 bands, 379 irreducible k-points): 11 s on 4 vCPUs (Intel Xeon).", "Together these used 69 vCPU-minutes."]}}